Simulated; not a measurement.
{"formula": "KP", "space_group": "P2_12_12_1", "property": "Seebeck coefficient against doping and temperature", "of": {"carriers": "holes"}, "method": {"name": "Boltzmann equation at a constant relaxation time, on HSE06's bands with spin–orbit coupling, as our own script fitted them to its levels and r²SCAN's", "program": "The DFT code and BoltzTraP2 26.3.1", "known_error": "In our only tests with gaps over 1 eV in r²SCAN, on three oxides and TiCoSb, whose gaps reach 2.2 eV, it fell short of all 14 measured coefficients, typically by a third. Our checks add no k-points between the lines that a note describes, so a value can occasionally be off by several times what they show, above all where many bands cross near an edge, as in a supercell."}, "notes": ["Each mass is that of one parabolic band with as many holes and the same conductivity or Seebeck coefficient.", "The values without an axis are for grains of all orientations side by side.", "While one sign of carrier conducts, the coefficient depends on how the relaxation time changes with energy, and not on its length. The second set of values has scattering in proportion to the density of states, which in doped crystals missed measurements by more, nearly always falling short, and sometimes had the wrong sign.", "Doping only moves the Fermi level in the static crystal's bands, which is crude at 10²¹ per cm³. Phonon drag and polarons are left out, and whether the crystal can be so doped or so heated isn't calculated.", "The remaining notes are on the crystal's structure and ground state.", "The gap in r²SCAN+rVV10 is typically 20 to 30% too narrow, by our tests."], "caution": "Some of these results are doubtful; see the notes after them.", "structure": {"cell": {"a": 6.002, "b": 6.465, "c": 11.217}, "sites": [["K", "4a", 0.0995, 0.1185, 0.4146], ["K", "4a", 0.1697, 0.3409, 0.7782], ["P", "4a", 0.0932, 0.5796, 0.5278], ["P", "4a", 0.1705, 0.186, 0.1032]], "relaxed_in": "r²SCAN+rVV10", "starting_structure": "a measured one from the Crystallography Open Database"}, "values": {"net_doping_per_cm3": [1e+18, 1e+19, 1e+20, 1e+21], "seebeck_coefficient_microvolt_per_K": {"300 K": [564, 367, 180, 62], "600 K": [668, 470, 278, 125], "900 K": [742, 544, 349, 179]}, "seebeck_coefficient_with_scattering_by_density_of_states_microvolt_per_K": {"300 K": [515, 318, 132, -12], "600 K": [597, 399, 204, 43], "900 K": [659, 461, 266, 101]}, "seebeck_coefficient_by_axis_microvolt_per_K": {"a": {"300 K": [566, 369, 183, 63], "600 K": [671, 473, 281, 126], "900 K": [745, 547, 352, 180]}, "b": {"300 K": [572, 375, 186, 64], "600 K": [674, 476, 283, 129], "900 K": [745, 547, 351, 178]}, "c": {"300 K": [544, 346, 155, null], "600 K": [636, 438, 246, null], "900 K": [712, 514, 320, null]}}, "conductivity_over_relaxation_time_1e18_per_ohm_m_s": {"300 K": [0.024, 0.24, 2.3, 17], "600 K": [0.02, 0.2, 1.9, 15], "900 K": [0.016, 0.16, 1.6, 13]}, "conductivity_over_relaxation_time_by_axis_1e18_per_ohm_m_s": {"a": {"300 K": [0.056, 0.56, 5.5, 42], "600 K": [0.047, 0.47, 4.6, 36], "900 K": [0.039, 0.39, 3.8, 33]}, "b": {"300 K": [0.0079, 0.08, 0.8, 6.1], "600 K": [0.0069, 0.069, 0.67, 5.4], "900 K": [0.0057, 0.057, 0.56, 4.9]}, "c": {"300 K": [0.0083, 0.082, 0.75, null], "600 K": [0.0054, 0.054, 0.5, null], "900 K": [0.0038, 0.038, 0.37, null]}}, "undoped_seebeck_coefficient_microvolt_per_K": {"900 K": -451}, "undoped_seebeck_coefficient_with_scattering_by_density_of_states_microvolt_per_K": {"900 K": -854}, "undoped_seebeck_coefficient_by_axis_microvolt_per_K": {"a": {"900 K": -360}, "b": {"900 K": -208}, "c": {"900 K": -875}}, "undoped_conductivity_over_relaxation_time_1e18_per_ohm_m_s": {"900 K": 0.00011}, "undoped_conductivity_over_relaxation_time_by_axis_1e18_per_ohm_m_s": {"a": {"900 K": 0.00023}, "b": {"900 K": 2.9e-05}, "c": {"900 K": 6.6e-05}}, "undoped_carriers_of_each_sign_per_cm3": {"900 K": 2000000000000000.0}, "fermi_level_below_the_valence_band_top_eV": {"300 K": [-0.11, -0.04, 0.03, 0.17], "600 K": [-0.27, -0.15, -0.03, 0.14], "900 K": [-0.47, -0.29, -0.11, 0.1]}, "conductivity_mass_in_electron_masses": {"300 K": [1.2, 1.2, 1.2, 1.6], "600 K": [1.4, 1.4, 1.5, 1.9], "900 K": [1.8, 1.8, 1.8, 2.1]}, "seebeck_mass_in_electron_masses": {"300 K": [1.7, 1.7, 1.7, 2.1], "600 K": [1.9, 1.9, 2.0, 2.4], "900 K": [2.3, 2.3, 2.3, 2.7]}, "highest_power_factor_over_relaxation_time_1e10_W_per_m_K2_s": {"300 K": 8.0, "600 K": 23, "900 K": 43}, "doping_at_that_power_factor_per_cm3": {"300 K": 2e+20, "600 K": 1e+21, "900 K": 1e+21}, "seebeck_coefficient_at_that_power_factor_microvolt_per_K": {"300 K": 138, "600 K": 125, "900 K": 179}, "gap_of_these_bands_eV": 1.81}, "ground_state": {"method": "r²SCAN+rVV10", "program": "dft", "energy_above_hull_meV_per_atom": 0, "magnetic_order": "none"}, "notes_on_the_results": {"notes": ["The bands are r²SCAN's, corrected by a fit to HSE06's own levels at 39 k-points. Near the edges the fit misses a point that is left out of it by about 2 meV, on average.", "The bands have a gap of 1.81 eV, against a gap of 1.39 eV in r²SCAN with spin–orbit coupling.", "Within 0.3 eV of their top, the valence bands have maxima at Γ (one valley), at the zone-boundary point k = (0, 0, 0.5) (one valley, in one spin–orbit branch, 0.09 eV lower), at a point near k = (0.23, 0.38, 0.03) (4 valleys, in one spin–orbit branch, 0.18 eV lower), at a point near k = (0.22, 0.5, 0.5) (2 valleys, in one spin–orbit branch, 0.19 eV lower) and further off at other points. Here k is in the reciprocal axes of the conventional cell. Valleys with a barrier of under 15 meV between them count as one. Where the coupling parts the spins, a valley that is named for a point may lie beside it. Where two bands cross, the interpolation can make the crossing look like a valley.", "The sums count the calculated bands' states within 1.2 eV of the band edges, with BoltzTraP2's limit on the Fermi function's argument (fd._FD_XMAX) set to 60. For the second set, our script finds the mean squared velocity at each energy in bins of 0.005 meV, on up to eight randomly shifted k-meshes.", "BoltzTraP2 interpolated the bands from 261 k-points that symmetry leaves distinct, and misses further points near the edges by about 1 meV. The crystal's lattice planes lie up to 11.2 Å apart, so each k-point near a band edge was put on a line of 12 across the zone, at right angles to those planes. As a check, the sums were repeated with lines of half as many, and with a Fourier series that is smoother from one line to the next, each time with other random shifts. That changes the given tables of Seebeck coefficients and conductivities by 5% or less, with a coefficient's size taken as at least 86 μV/K and at most 500. Any that it changes by over 5%, or doesn't give, is null, as is an axis's coefficient wherever its conductivity is. So is any mass or power factor that rests on one, or itself changes by over 10%, or whose best doping isn't settled.", "The undoped values hang on the gap, and the coefficient above all on the assumption that electrons and holes have the same relaxation time. At 900 K they hold only for a perfect crystal, since a real one's defects can outnumber so few carriers. At 300 and 600 K so few carriers cross the gap that they aren't given.", "The highest power factor is sought among the dopings of 10¹⁷ to 10²¹ per cm³ that give the coefficient the carriers' own sign, and leave the Fermi level within 0.5 eV of the gap. At 600 and 900 K it is still rising at one of those limits.", "The remaining notes are on the crystal's structure and ground state.", "Only estimates put some other structures of this formula higher, so one may still be lower. They rest partly on stored DFT results in the DFT code's r²SCAN, shifted by a fit to the scale of the DFT code's r²SCAN+rVV10, and partly on a structure that a learned potential relaxed, and DFT didn't."]}, "run_times": {"this_property": ["r²SCAN single point, 2 runs (16 atoms): 13 s (24 k-points) and 21 s (90 k-points) on 4 vCPUs (AMD EPYC).", "r²SCAN single point with band energies (16 atoms, 24 k-points, bands at 57 k-points): 14 s on 16 vCPUs (AMD EPYC).", "r²SCAN single point with band energies (16 atoms, 24 k-points, bands at 4 k-points): 14 s on 4 vCPUs (AMD EPYC).", "r²SCAN+SOC single point with band energies, 4 runs (16 atoms, 24 k-points): from 15 s (bands at 5 k-points) to 56 s (bands at 74 k-points) on 16 vCPUs (AMD EPYC), summing to 2.1 min.", "Gaussian-process model of a hybrid's correction to the bands, 3 runs: 1 to 2 s each on 4 vCPUs (Intel Xeon), summing to 5 s.", "HSE06+SOC single point with band energies, 2 runs (16 atoms, 8 k-points, light settings): 4.9 min (bands at 15 k-points) and 5.8 min (bands at 19 k-points) on 16 vCPUs (AMD EPYC).", "r²SCAN+SOC single point with band energies, 2 runs (16 atoms, 24 k-points, bands at 78 k-points): 48 s to 2.0 min each on 16 vCPUs (Intel Xeon).", "BoltzTraP2, band interpolation and Boltzmann transport, 3 runs (16 atoms, 24 bands): from 13 s (261 irreducible k-points) to 18 s (169 irreducible k-points) on 4 vCPUs (AMD EPYC), summing to 47 s.", "BoltzTraP2, band interpolation and search for valleys (16 atoms, 24 bands, 111 irreducible k-points): 4 s on 4 vCPUs (AMD EPYC).", "Together these used 4.4 vCPU-hours."]}}